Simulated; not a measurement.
{"formula": "Ba8Nb7O24", "space_group": "P3m1", "property": "orbital make-up of the electronic states", "method": {"name": "r²SCAN, with Löwdin's projections of the states", "program": "our DFT code", "known_error": "In our tests on 61 crystals, our DFT code and VASP agreed within 0.05 eV on a centre and 1 point on a share nine times in ten, but another choice of orbitals often changes a share by 10 to 60% of itself, and typically moves a centre by 0.1 eV, or by 0.3 for an early metal's d and 0.7 for a metal's p."}, "notes": ["Our DFT code projects the states on free atoms' orbitals, made orthogonal by Löwdin's method, and our own script averages over energy, so counts and shares are approximate.", "A shell's centre is the mean energy of the middle 80% of its filled states, over all its element's atoms, and its marks are the means around their 10% and 90% points. Its count includes its share of the bonds, so a formally empty shell has one too.", "What a shell has below the lowest energy that is counted, as in the 2s bands of N, O and F, is left out, so its count can be short.", "Energies are from the Fermi level, and states are counted down to −12 eV, or −17 for Ba 5p. A shell may have gaps between its marks, so its centre is a mean and needn't be a level. Weight in a distant band can pull a mark far out, and the centre too.", "Densities of states are of both spins, and are converged to about 5%, except beside narrow peaks and in dips. Those at the Fermi level are averaged over about 0.1 eV, so beside a steep edge they take in its tail.", "The rest of the states lies in shells that aren't named, such as most elements' outer s, or in no orbital, as between the atoms. Most metals' empty p shells aren't projected on, so their neighbours' counts and shares take in part of that weight.", "The empty d shell of Ba is projected on for the shares, and not for the counts.", "The d shell of Ba is wide enough to take in part of the neighbours' states, so its weight at the Fermi level can be too high.", "These states are calculated without spin–orbit coupling, which would split Ba 5p.", "The remaining notes are on the crystal's structure and ground state.", "Without a U, r²SCAN can turn an insulating oxide or halide with moments into a metal.", "r²SCAN can give a metal moments that are too large, or that the real one lacks, and can choose the wrong order."], "caution": "The crystal's structure or ground state is in some doubt; see the notes after the results.", "values": {"filled_shells": {"Ba 5p": {"electrons_per_atom": 5.9, "centre_eV": -13.54, "lower_mark_eV": -13.9, "upper_mark_eV": -12.2}, "Nb 4d": {"electrons_per_atom": 2.7, "centre_eV": -5.99, "lower_mark_eV": -7.5, "upper_mark_eV": -2.0}, "O 2p": {"electrons_per_atom": 5.0, "centre_eV": -5.04, "lower_mark_eV": -7.0, "upper_mark_eV": -3.6}}, "states_at_the_fermi_level_per_eV_per_atom": 0.13, "mean_states_per_eV_per_atom_in_ranges_from_the_fermi_level": {"−1.5 to 0 eV": 0.051, "−0.3 to 0 eV": 0.076, "0 to 0.3 eV": 0.17, "0 to 1.5 eV": 0.32}, "shares_at_the_fermi_level_percent": {"Nb 4d": 79, "O 2p": 14, "Ba 5d": 4, "the rest": 2}, "states_at_the_fermi_level_per_eV_per_atom_of_its_element": {"Ba 5d": 0.025, "Nb 4d": 0.56, "O 2p": 0.03}}, "structure": {"cell": {"a": 5.858, "c": 19.001}, "sites": [["Ba", "1a", 0, 0, 0], ["Ba", "1a", 0, 0, 0.2234], ["Ba", "1a", 0, 0, 0.6032], ["Ba", "1b", "1/3", "2/3", 0.099], ["Ba", "1b", "1/3", "2/3", 0.487], ["Ba", "1b", "1/3", "2/3", 0.7192], ["Ba", "1c", "2/3", "1/3", 0.3511], ["Ba", "1c", "2/3", "1/3", 0.8641], ["Nb", "1a", 0, 0, 0.4146], ["Nb", "1a", 0, 0, 0.7925], ["Nb", "1b", "1/3", "2/3", 0.291], ["Nb", "1b", "1/3", "2/3", 0.919], ["Nb", "1c", "2/3", "1/3", 0.1576], ["Nb", "1c", "2/3", "1/3", 0.5352], ["Nb", "1c", "2/3", "1/3", 0.6683], ["O", "3d", 0.1641, 0.8359, 0.8435], ["O", "3d", 0.1674, 0.8326, 0.3551], ["O", "3d", 0.49, 0.51, 0.968], ["O", "3d", 0.4968, 0.5032, 0.2345], ["O", "3d", 0.505, 0.495, 0.6016], ["O", "3d", 0.8296, 0.1704, 0.114], ["O", "3d", 0.8362, 0.1638, 0.4759], ["O", "3d", 0.837, 0.163, 0.7247]], "relaxed_in": "r²SCAN", "starting_structure": "a calculated one from the Materials Project"}, "ground_state": {"method": "r²SCAN", "program": "our DFT code", "energy_above_hull_meV_per_atom": 32, "magnetic_order": "ferromagnetic", "kind_of_order_is_decided_in_this_method": false}, "notes_on_the_results": {"notes": ["Within 1.5 eV of the Fermi level the density of states, per eV and atom and averaged over about 0.1 eV, is highest (0.65) at +1.45 eV. Unaveraged, it is under 0.002, as in a gap or a very light band, from about −3.08 to −1.18 eV.", "The remaining notes are on the crystal's structure and ground state.", "The magnetic order is undecided, since the lowest states are too close to rank with confidence.", "The ground state's Fermi level lies about 1.2 eV above a gap of about 1.9 eV, with 3 electrons between them for every 39 atoms."]}, "run_times": {"this_property": ["Our DFT code, r²SCAN single point with density of states, 4 runs (39 atoms, 676-point k-mesh for the density of states, spin-polarised): from 7.2 min (147 k-points) to 21 min (363 k-points) on 16 vCPUs, summing to 47 min.", "Of these, the runs added for the analysis of the shells (methods run: r²SCAN) used 5.0 vCPU-hours.", "Of these, the runs added for the analysis of the Fermi level (methods run: r²SCAN) used 7.6 vCPU-hours.", "A calculation may also rest on runs that weren't added for it."]}}